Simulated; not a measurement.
{"what": "Decomposition of PH3 in the gas", "formula": "PH3", "about": "The first step by which one uncharged molecule falls into two, in the gas, which competes with atomic layer deposition. Routes of several steps, chains of radicals, reactions between molecules and those on surfaces weren't searched, and any of them can be far faster. The molecule is a precursor, a co-reactant or a possible by-product of a cycle that deposits a conductor, and may never have been made. Formulas show which atoms are joined, and no multiple bonds.", "method": {"program": "The DFT code, in Gaussian basis sets, with all electrons and scalar relativity (X2C), but for the values that are marked as in plane waves.", "search": "The learned potential OrbMol-v2 searched each species' shapes, conformers and spins. It also ranked the breaking of every bond outside a ring, and the usual eliminations, in which an atom or group moves through a ring of up to six to another that then leaves. It sought the saddles of up to six with low products. DFT followed the loss of each ligand from a metal, and what the potential found likeliest of the rest. Retro-ene steps, those that break two bonds of a ring, and most within one alkyl group weren't searched.", "structures": "The lowest few forms of each low spin, and the saddles, were relaxed in PBE0-D3(BJ), which also gave the harmonic vibrations. That used x2c-TZVPPall on C and H, and the energies' basis on other atoms.", "energies": "Single points on those structures, each with a search for lower electronic states, in x2c-TZVPPall (quadruple zeta from K on) with added diffuse functions, and with no counterpoise correction. Open shells are unrestricted, and so is a singlet where that lowers it. Each species has the spin that is lowest in ωB97M-V, which is the main method, and a saddle has the molecule's. ωB97M(2) is a double hybrid, which can fail badly for a partly filled d shell.", "CCSD(T)": "On restricted Hartree–Fock orbitals, in x2c-TZVPPall, plus MP2's change on going to x2c-QZVPPall with added diffuse functions. Hf to Hg instead have cc-pwCVTZ-PP and cc-pwCVQZ-PP, with core potentials. The valence is correlated, with any shells just under it. It isn't extrapolated to a complete basis.", "plane_waves": "Four functionals that are used on metals' surfaces are shown for comparison, and enter no rate. They are PAW single points on the same structures and spins, with 10 Å or more between periodic images, and cutoffs centred on 510 or 570 eV. RPBE has no dispersion, and optB88-vdW is close kin to rev-vdW-DF2, so their agreement shows little.", "thermal_terms": "An ideal gas of rigid rotors with unscaled harmonic vibrations, in one conformer. The entropy of modes under about 100 cm⁻¹ is damped by Grimme's formula. All the methods share these terms, and the spin–orbit shift.", "charges_and_bond_orders": "Intrinsic charges come from the DFT code's own form of intrinsic atomic orbitals, and bond orders are Wiberg–Mayer indices in similar orbitals.", "rates": "A channel with a saddle has transition-state theory's rate, with no tunnelling. One without is a rough ceiling, as no path was calculated: the equilibrium constant, times the rate at which its products would rejoin at every collision of hard spheres 5 Å across. That ceiling and kT/h cap every channel. A barrier to rejoining, a change of spin or the need to line up can make the real rate lower by powers of ten. Each is then slowed to 100 Pa of N2 by Lindemann and Hinshelwood's formula, with strong collisions and harmonic states. They're forward rates alone, and an error of 10 kJ/mol changes one 8-fold at 300 °C. The shared entropies' error can be tenfold too, and isn't in the spread."}, "check_against_measurements": "On 36 measured main-group bond enthalpies (nearly all to H, halogens or alkyls, and none of them to Ga or In), ωB97M-V is off by a mean of 10 kJ/mol (3.1%), and passes the marks that were set beforehand. Against 5 measured rates of silanes' and aluminium alkyls' eliminations at high pressure, the rates were off by a mean factor of 18.1 in ωB97M-V, 19.8 in PBE0-D3(BJ) and 86.0 in r²SCAN-D4. As free-energy barriers, in ωB97M-V, 8 differences between them of over 0.2 eV (0.68 on average) were 29% off, and 100% had the right sign. So ωB97M-V missed our pass mark (tenfold, with differences under 50% off and 85% right in sign). No transition metal's rate was checked, nor the slowing at low pressure.", "searched": {"starts_of_the_molecule": 16, "channels_ranked_by_the_learned_potential": 1, "saddles_sought": 0, "saddles_that_it_found": 0}, "channels": [{"reaction": "PH3 → PH2 + H", "how": "a covalent bond breaks", "products_less_the_molecule": {"enthalpy_at_298_K_kJ_per_mol": {"ωB97M-V": 346.8, "PBE0-D3(BJ)": 332.5, "r²SCAN-D4": 332.3, "ωB97M(2)": 346.1, "CCSD(T)": 342.1}, "agreement": "They agree on its sign, and span 14 kJ/mol, or 4% of ωB97M-V's.", "the_same_in_plane_waves": {"rev-vdW-DF2": 344.7, "r²SCAN+rVV10": 331.8, "optB88-vdW": 341.1, "RPBE": 323.8}, "PBE0-D3(BJ)_entropy_at_298_K_and_1_bar_J_per_mol_K": 117}, "ceiling_on_the_forward_rate_at_300_°C": {"log10_per_s_in_100_Pa_of_N2": {"ωB97M-V": -20.3, "PBE0-D3(BJ)": -19.0, "r²SCAN-D4": -19.0, "ωB97M(2)": -20.2, "CCSD(T)": -19.9}, "in_ωB97M-V": {"at_high_pressure": {"log10_per_s": -14.8, "Arrhenius_energy_kJ_per_mol": 348, "log10_of_the_prefactor_per_s": 16.9}, "log10_of_the_share_of_10_Pa_of_this_reactant_that_this_step_alone_would_split_at_equilibrium": -10.7}}}], "these_channels_together": {"conditions": "10 Pa of the vapour in 100 Pa of N2. In ωB97M-V at 300 °C the fastest is PH3 → PH2 + H, which has only a ceiling. It's for single molecules, with no oligomer counted.", "fastest_of_them_at_300_°C": "the same in every method", "log10_of_the_ceiling_on_the_forward_rate_per_s": {"100 °C": {"ωB97M-V": -37.0, "PBE0-D3(BJ)": -35.0, "r²SCAN-D4": -35.0, "ωB97M(2)": -36.9, "CCSD(T)": -36.3}, "200 °C": {"ωB97M-V": -26.9, "PBE0-D3(BJ)": -25.3, "r²SCAN-D4": -25.3, "ωB97M(2)": -26.8, "CCSD(T)": -26.4}, "300 °C": {"ωB97M-V": -20.3, "PBE0-D3(BJ)": -19.0, "r²SCAN-D4": -19.0, "ωB97M(2)": -20.2, "CCSD(T)": -19.9}, "400 °C": {"ωB97M-V": -15.7, "PBE0-D3(BJ)": -14.6, "r²SCAN-D4": -14.6, "ωB97M(2)": -15.6, "CCSD(T)": -15.3}}, "spread_across_methods_in_powers_of_ten": {"100 °C": 2.0, "200 °C": 1.5, "300 °C": 1.2, "400 °C": 1.1}, "°C_at_which_the_ceiling_on_the_forward_rate_reaches_0.01_per_s": {"ωB97M-V": "over 800", "PBE0-D3(BJ)": "over 800", "r²SCAN-D4": "over 800", "ωB97M(2)": "over 800", "CCSD(T)": "over 800"}, "°C_at_which_PH3 → PH2 + H_alone_would_split_1%_of_10_Pa_of_its_reactant_at_equilibrium": {"ωB97M-V": "over 800", "PBE0-D3(BJ)": "over 800", "r²SCAN-D4": "over 800", "ωB97M(2)": "over 800", "CCSD(T)": "over 800"}}, "species": [{"species": "PH3", "spin_in_ωB97M-V": "singlet", "in_PBE0-D3(BJ)": {"bond_lengths_Å": {"P–H": [1.42]}, "dipole_moment_D": 0.63, "highest_filled_level_eV": -7.89, "orbital_gap_eV": 7.65, "zero_point_energy_kJ_per_mol": 62.8, "entropy_at_298_K_J_per_mol_K": 210, "atoms_Å": "P 0.000 0.000 0.000; H -1.286 -0.333 0.500; H -0.046 1.311 0.541; H 0.663 -0.528 1.138"}}, {"species": "H", "spin_in_ωB97M-V": "doublet"}, {"species": "PH2", "spin_in_ωB97M-V": "doublet", "in_PBE0-D3(BJ)": {"bond_lengths_Å": {"P–H": [1.42]}, "atoms_Å": "P 0.000 0.000 0.000; H 1.234 0.632 0.320; H 0.674 -1.174 -0.442"}}], "relaxed_again_in_plane_waves": {"method": "From the same search, relaxed in rev-vdW-DF2 with the spin held, and with vibrations by finite differences. Its entropy is harmonic, at 1 bar, with softer modes raised to 50 cm⁻¹.", "species": [{"species": "PH3", "in_rev-vdW-DF2": {"spin": "singlet", "entropy_at_298_K_J_per_mol_K": 210, "wavenumbers_cm⁻¹_(imaginary_as_negative)": "986 1098 1099 2310 2322 2322"}}]}, "run_times": ["search over shapes, conformers and spins, with the learned potential OrbMol-v2, 2 runs (3 to 4 atoms): 9 to 13 s each on 4 vCPUs (AMD EPYC, Intel Xeon).", "rev-vdW-DF2 relaxations and vibrations in plane waves, in the DFT code (4 atoms): 131 s on 8 vCPUs (AMD EPYC).", "single points in four functionals in plane waves, in the DFT code, 4 runs (1 to 4 atoms): 43 to 71 s each on 8 vCPUs (AMD EPYC).", "PBE0-D3(BJ) relaxations and vibrations, in the DFT code, 3 runs (1 to 4 atoms): 3 to 23 s each on 4 vCPUs (AMD EPYC).", "single points in four functionals, with PBE0's charges and bond orders, in the DFT code, 3 runs (1 to 4 atoms): 4 to 16 s each on 4 vCPUs (AMD EPYC).", "survey of the ways to fall apart, with the learned potential OrbMol-v2 (4 atoms): 22 s on 4 vCPUs (Intel Xeon).", "CCSD(T) in a triple-zeta basis, and MP2 in a quadruple-zeta one, in the DFT code, 3 runs (1 to 4 atoms): 2 to 7 s each on 4 vCPUs (AMD EPYC)."]}